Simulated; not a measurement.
{"formula": "Mg3Au2Sn", "space_group": "P4/mmm", "property": "Mössbauer parameters", "of": {"nucleus": "197Au"}, "method": {"name": "r²SCAN", "program": "dft", "known_error": "Those of linear gold(I) were 11 to 38% too small, and those of square-planar gold(III) up to 1.9 mm/s off, most of all where the measured one is near zero."}, "notes": ["Spin–orbit coupling is left out, which can move the gradients at and beside Au and Sn. In our tests it moved some heavy elements' by next to nothing, and Bi's in Bi₂Se₃ by over half.", "The line was fitted to shifts from −1.47 to +2.45 mm/s, so one outside that range may be further off."], "values": {"sites": {"Au": {"isomer_shift_mm_per_s": null, "quadrupole_splitting_mm_per_s": 0.28, "Vzz_1e21_V_per_m2": 2.59, "asymmetry": 0, "Vzz_axis": "along c"}}}, "structure": {"cell": {"a": 3.258, "c": 11.04}, "sites": [["Mg", "1a", 0, 0, 0], ["Mg", "2g", 0, 0, 0.2961], ["Au", "2h", 0.5, 0.5, 0.1483], ["Sn", "1d", 0.5, 0.5, 0.5]], "relaxed_in": "r²SCAN", "starting_structure": "a calculated one, made by putting other elements into a structure from the Materials Project or the Crystallography Open Database and relaxing it with the learned potential PET-OMat"}, "ground_state": {"method": "r²SCAN", "program": "dft", "energy_above_hull_meV_per_atom": 56, "magnetic_order": "none"}, "notes_on_the_results": {"notes": ["The parameters are for atoms at rest. Velocities are for the γ ray of 77.3 keV. The splitting has the sign of eQVzz, for the ground level's tabulated quadrupole moment Q of +547 mb (Stone, IAEA, INDC(NDS)-0833, 2021).", "At Au the isomer shift comes out as +4.65 mm/s.", "At Au, a coarser mesh of k-points changes the quadrupole splitting by 0.03 mm/s.", "By Löwdin's projections in the DFT code, Au's d orbitals hold 9.83 electrons, and dxy + dx²−y² − (dxz + dyz)/2 − dz² is 0.00, with z along the axis of Vzz. These counts move charge from anions to cations, so they compare only between sites with like neighbours, and to about 0.03 electron. A positive imbalance makes Vzz more positive, but uneven p orbitals, which aren't counted, often outweigh it.", "The isomer shift is against a source in Pt, from the density at the nucleus by a straight line that is fitted to the measured shifts of 12 sites. It misses those by nearly a fifth of their range, so the shift isn't given as a value."]}, "run_times": {"this_property": ["r²SCAN single point with electric field gradients (6 atoms, 3,240 k-points): 72 s on 4 vCPUs (Intel Xeon).", "r²SCAN single point with electric field gradients on a coarser k-mesh as a check (6 atoms, 1,568 k-points): 30 s on 4 vCPUs (Intel Xeon).", "r²SCAN single point (6 atoms, 726 k-points): 11 s on 4 vCPUs (AMD EPYC).", "Together these used 7.5 vCPU-minutes."]}}